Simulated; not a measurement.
{"formula": "HfZrCuSi4", "space_group": "Cmcm", "property": "Bader charges", "method": {"name": "r²SCAN, with Bader's analysis of the density", "program": "our DFT code", "known_error": "In our tests on over 100 crystals, our DFT code's and VASP's mean charges of an element differed by 0.01 e in the median, and by about 0.3 e at most, in perchlorates, where our DFT code's match a calculation with all the electrons."}, "notes": ["Sites are numbered by element in the order of the structure's list, and are given only where an element's atoms differ by 0.05 e or more.", "A Bader charge is not an oxidation state: in a salt it's usually smaller, and in an alloy it also counts how the atoms share the space.", "Our own script averages the atoms' charges, and gives any maximum of the density on a bond between two like atoms of a non-metal or metalloid to those atoms.", "Electrons between the atoms, as in an electride, count as an atom's unless the density has a maximum there.", "The values leave out spin–orbit coupling."], "structure": {"cell": {"a": 3.676, "b": 32.714, "c": 3.666}, "sites": [["Hf", "4c", 0, 0.0461, 0.25], ["Zr", "4c", 0, 0.3242, 0.25], ["Cu", "4c", 0, 0.75, 0.25], ["Si", "4c", 0, 0.2038, 0.25], ["Si", "4c", 0, 0.476, 0.25], ["Si", "4c", 0, 0.6111, 0.25], ["Si", "4c", 0, 0.8887, 0.25]], "relaxed_in": "r²SCAN", "starting_structure": "a calculated one, made by putting other elements into a structure from the Materials Project or the Crystallography Open Database and relaxing it with the learned potential PET-OMat"}, "values": {"mean_charges_e": {"Hf": 1.45, "Zr": 1.48, "Cu": -0.28, "Si": -0.66}, "charges_of_unlike_sites_e": {"Si1": -0.64, "Si2": -0.89, "Si3": -0.57, "Si4": -0.56}, "mean_basin_volumes_Å3": {"Hf": 13.5, "Zr": 13.7, "Cu": 12.4, "Si": 17.7}}, "ground_state": {"method": "r²SCAN", "program": "our DFT code", "energy_above_hull_meV_per_atom": 7, "magnetic_order": "none"}, "run_times": {"this_property": ["Our DFT code, r²SCAN single point with Bader charges (14 atoms, 400 k-points): 18 s on 16 vCPUs (AMD EPYC)."]}}